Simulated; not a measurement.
{"formula": "YMg4Cu", "space_group": "Cmmm", "property": "vacancy", "of": {"defect": "Y vacancy", "site": ["Y", "4g", 0.3013, 0, 0], "ends_as": "Mg on Y's site, 4.1 Å from a vacancy of Mg", "charge": 0}, "method": {"name": "r²SCAN supercell, relaxed in a fixed cell", "program": "dft", "known_error": "In 25 pure metals the vacancy's energy was 0.3 eV from the measured one on average and up to 1.1 eV off; no alloy or metallic compound was checked, and of magnetic compounds only two oxides, whose O vacancies were 0.3 and 0.9 eV too high."}, "notes": ["It is in a supercell of 72 atoms that repeats every 11.6 Å.", "In the compound the chemical potential of Y is at most its element's, and wherever it is lower, the vacancy costs less by as much.", "An element's sites are numbered in the order in which the structure lists them."], "caution": "The crystal's structure or ground state is in some doubt; see the notes after the results.", "values": {"formation_energy_with_its_atom_put_in_its_element_eV": 1.7, "the_same_with_no_atom_moved_eV": 3.11, "element_as": "hcp Y (space group P6_3/mmc, ferromagnetic in r²SCAN, unlike the real metal; the moments lower that metal by about 40 meV per Y atom)", "change_of_net_moment_muB": 0.0}, "structure": {"cell": {"a": 13.502, "b": 20.225, "c": 3.873}, "sites": [["Y", "4g", 0.3013, 0, 0], ["Y", "4i", 0, 0.3675, 0], ["Mg", "2a", 0, 0, 0], ["Mg", "2c", 0.5, 0, 0.5], ["Mg", "4i", 0, 0.1654, 0], ["Mg", "8p", 0.2453, 0.1687, 0], ["Mg", "8q", 0.119, 0.2558, 0.5], ["Mg", "8q", 0.1314, 0.0802, 0.5], ["Cu", "8q", 0.1591, 0.3947, 0.5]], "relaxed_in": "r²SCAN", "starting_structure": "a calculated one from the Materials Project"}, "ground_state": {"method": "r²SCAN", "program": "dft", "energy_above_hull_meV_per_atom": 0, "magnetic_order": "none"}, "notes_on_the_results": {"notes": ["Of the sites that DFT relaxed, the cheapest is Y1. The energy with no atom moved is rough, since it adds the gain by relaxing as found on the relaxation's coarser k-points.", "Relaxing moves the nearest atoms: 4 Cu by 0.07 Å inwards; 8 Mg by 0.06 Å inwards on average. One Mg atom moves into the empty site and leaves its own, so the defect is an antisite, 4.1 Å from a vacancy of Mg. The distances that shorten by 0.4 Å or more, to under 3.6 Å, are 4 Cu–Mg from 5.43 to 2.85 Å, 2 Mg–Mg from 7.02 to 3.21 Å and 2 Mg–Mg from 4.75 to 3.48 Å.", "A learned potential (PET-OMat) gave DFT its first guesses, and found no other low minimum by pushing the atoms around this vacancy. The potential also relaxed nearby atoms of other elements into the empty site. Only its lowest result was a further starting structure for DFT, with one Mg moved in from 4.1 Å away, though the nearest Mg lies at 3.3 Å. That led to the lowest form. A form with the site still empty could persist behind a barrier, which wasn't calculated. Such a starting structure might lower another site too. Such a search can miss a still lower form. Also relaxed: Y2, 1.24 eV higher (its largest move is Mg's 0.21 Å); Y1 from its first guess, 1.27 eV higher (its largest move is Mg's 0.17 Å). Part of that comparison is only on the relaxation's coarser k-points.", "The remaining notes are on the crystal's structure and ground state.", "Learned potentials relaxed some other structures of this formula and put them higher, and DFT didn't calculate them, so one may still be lower."]}, "run_times": {"this_property": ["The learned potential PET-OMat, relaxations of a supercell with a vacancy (71 atoms, 2 defect positions): 50 s on 16 vCPUs (AMD EPYC).", "r²SCAN relaxation in a fixed cell, 2 runs (71 atoms, 16 k-points, 4 steps): 66 to 87 s each on 16 vCPUs (Intel Xeon).", "r²SCAN single point, 8 runs: from 28 s (71 atoms, 16 k-points) to 4.0 min (71 atoms, 105 k-points) on 16 vCPUs (Intel Xeon), summing to 13 min.", "r²SCAN single point (24 atoms, 48 k-points): 26 s on 4 vCPUs (Intel Xeon).", "r²SCAN relaxation in a fixed cell (71 atoms, 16 k-points, 4 steps): 3.5 min on 4 vCPUs (Intel Xeon).", "r²SCAN relaxation in a fixed cell (72 atoms, 16 k-points, 4 steps): 2.0 min on 16 vCPUs (Intel Xeon).", "r²SCAN single point, 3 runs (71 atoms): from 4.3 min (16 k-points, spin-polarised) to 18 min (105 k-points) on 16 vCPUs (Intel Xeon), summing to 31 min.", "Together these used 13 vCPU-hours.", "Its runs, timed or not, include those on the perfect crystal, but not any shared ones behind its element's energy.", "Besides those, the learned potential PET-OMat, relaxations with an atom of another element moved into the empty site: 19 min on 16 vCPUs (AMD EPYC), for 64 vacancies at once."]}}